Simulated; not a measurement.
{"formula": "Zn3GaO4", "space_group": "I-42m", "property": "relaxed structure and formation energy", "method": {"name": "r²SCAN", "program": "dft", "known_error": "On oxides and halides in our tests, it missed measured formation enthalpies by 0.07 eV per atom and volumes by 1% on average. Its competing phases and elements may have used any of our builds. Put on one zero, their energies agreed within 0.13 meV per atom in nine of ten, but about one magnetic run in fifty ended in another state."}, "notes": ["A learned potential took the relaxation's first steps, and DFT finished it. No distortion of lower symmetry was looked for, except any that an order of spins or orbitals brings, so the crystal may be unstable against one.", "The hull is built from a list of measured and predicted phases of these elements, in the same method. Most of those were relaxed by a learned potential and then loosely by DFT, which in a few left the potential's cell as it was.", "The states at the Fermi level are averaged over about 0.1 eV.", "A label such as Zn1 counts that element's sites, in the structure's order.", "The formation energy is relative to hcp Zn, α-Ga and O₂ molecules.", "Our list of phases has no other structure of this formula, so none was compared."], "values": {"formation_energy_eV_per_atom": -1.567, "energy_above_hull_meV_per_atom": 132, "cohesive_energy_eV_per_atom": 3.89, "band_gap_eV": 0.0, "states_at_fermi_level_per_eV_per_atom": 0.1, "unenhanced_sommerfeld_coefficient_mJ_per_K2_per_mol_of_atoms": 0.23, "density_g_per_cm3": 5.65, "volume_Å3_per_atom": 12.13, "magnetic_order": "none", "dimensions_of_bonding": 3, "is_polar": false, "nearest_neighbours_Å": {"Ga–O": 1.9, "Zn–O": 2.02}, "neighbours": {"Zn1": "4 O at 2.03 Å [ZnO₄ tetrahedron, angles 107 to 114°]", "Zn2": "4 O at 2.02 Å [ZnO₄ tetrahedron]", "Ga": "4 O at 1.90 Å [GaO₄ tetrahedron]", "O": "1 Ga at 1.90 Å and 3 Zn (2 at 2.02 and 1 at 2.03 Å)"}, "shortest_distances_of_other_pairs_Å": {"Zn–Zn": 3.25, "Zn–Ga": 3.25}, "lowest_mixture_of_other_formulas": [{"formula": "ZnO", "space_group": "P6_3mc", "share_of_atoms": 0.5, "formation_energy_eV_per_atom": -1.636, "structure_is_from": "the Materials Project"}, {"formula": "ZnGa2O4", "space_group": "Fd-3m", "share_of_atoms": 0.438, "formation_energy_eV_per_atom": -2.012, "structure_is_from": "the Materials Project"}, {"formula": "Zn", "share_of_atoms": 0.062}], "energy_above_that_mixture_meV_per_atom": 132}, "structure": {"cell": {"a": 4.597, "c": 9.18}, "sites": [["Zn", "2a", 0, 0, 0], ["Zn", "4d", 0, 0.5, 0.25], ["Ga", "2b", 0, 0, 0.5], ["O", "8i", 0.238, 0.238, 0.3801]], "relaxed_in": "r²SCAN", "before_relaxation": {"source": "a calculated one from the Alexandria database", "space_group": "I-42m", "cell": {"a": 4.683, "c": 9.272}, "sites": [["Zn", "2a", 0, 0, 0], ["Zn", "4d", 0, 0.5, 0.25], ["Ga", "2b", 0, 0, 0.5], ["O", "8i", 0.2378, 0.2378, 0.3802]]}}, "notes_on_the_results": {"notes": ["Through its 4 O, each Zn shares corners with 8 Zn (Zn–O–Zn 107°) and 4 Ga. Through its 4 O, Ga shares corners with 12 Zn.", "No lower state came from starting with parallel spins."]}, "run_times": {"relaxation_and_ground_state": ["The learned potential PET-MAD, first guess at the structure, which DFT may not use (8 atoms): 11 s on 4 vCPUs (AMD EPYC).", "r²SCAN single point, 5 runs (8 atoms): from 8 s (200 k-points, light settings) to 16 s (972 k-points) on 4 vCPUs (AMD EPYC), summing to 60 s.", "r²SCAN relaxation (8 atoms, 400 k-points, 5 steps): 18 s on 4 vCPUs (AMD EPYC).", "r²SCAN single point with band energies (8 atoms, 432 k-points, bands at 194 k-points): 30 s on 4 vCPUs (AMD EPYC).", "Together these used 7.9 vCPU-minutes."]}}